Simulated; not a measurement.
{"formula": "MnTe", "space_group": "P6_3/mmc", "property": "magnetocrystalline anisotropy and orbital moments", "method": {"name": "r²SCAN with spin–orbit coupling, in the projected form, by second variation", "program": "dft", "known_error": "On insulators with first-row d³ or high-spin d⁵ ions in our tests, it missed the measured anisotropy by up to 0.35 meV per magnetic atom. On eight of those in the DFT code, second variation missed by up to 0.13 meV, which was half of that crystal's measured value, and gave the wrong sign for one with a tiny anisotropy. r²SCAN has no unique form for spins that can tilt. On 60 random magnets with small cells, in the DFT code but with older PAW data and coarser k-meshes, the spin–orbit part in its multicollinear form, which we trust less, differed from the projected form's by a median of 21%, and had the other sign for 6. In the projected form, second variation came within 10% of self-consistent runs for 56 of the 58 of those that had both."}, "notes": ["In the calculated order, spins are opposed in all of the Mn–Mn pairs at 3.29 Å and in none at 4.11 Å. The real crystal's pattern can be another.", "The anisotropy is for 0 K, and includes the dipolar energy. We haven't tested the orbital moments against measurements.", "The remaining notes are on the crystal's structure and ground state.", "Without a U, the gap in r²SCAN+rVV10 of a compound with moments on an open d shell can be several times too narrow.", "With spin–orbit coupling a gap in r²SCAN+rVV10 is usually too narrow, so it needn't be nearer the real one than the gap without.", "r²SCAN+rVV10 can choose the wrong magnetic order, or give one to a crystal that really has none."], "caution": "Some of these results are doubtful; see the notes after them.", "structure": {"cell": {"a": 4.109, "c": 6.577}, "sites": [["Mn", "2a", 0, 0, 0], ["Te", "2c", "1/3", "2/3", 0.25]], "relaxed_in": "r²SCAN+rVV10", "starting_structure": "a measured one from the Crystallography Open Database"}, "values": {"anisotropy_constant_MJ_per_m3": -0.42, "anisotropy_energy_meV_per_magnetic_atom": -0.13, "easy_plane_at_right_angles_to": "c", "direction_is_clear_of_the_known_error": false, "orbital_moments_μB": {"spins along c": {"Mn": 0.03}, "spins along a": {"Mn": 0.031}}}, "measured": ["The measured direction of the moments is in the basal plane, by neutron diffraction (quoted by Kriegner et al., Nature Communications, 2016).", "A measured direction is that of the real order, which may not be the calculated one, and can change with temperature."], "ground_state": {"method": "r²SCAN+rVV10", "program": "dft", "energy_above_hull_meV_per_atom": null, "magnetic_order": "antiferromagnetic"}, "notes_on_the_results": {"notes": ["Spin–orbit coupling is added to the collinear state by second variation. In r²SCAN the spin moments within atomic spheres are Mn ±4.36 μB. Without spin–orbit coupling, and on a rough k-mesh, the gap is about 0.8 eV.", "The spins come out lying in the plane at right angles to c. Along c they cost 0.127 meV per magnetic atom more, so K = −0.42 MJ/m³, to within about 0.04 from the k-points and their smearing. In our tests on insulators semilocal functionals have missed by as much as this K, so which direction is easiest is in some doubt.", "In meV per magnetic atom, the energy along a less that along c is made of +0.019 from spin–orbit coupling in second variation and −0.146 from the dipolar fields between the atoms (without a sample's shape). Half the change in each element's spin–orbit energy is Mn −0.078, Te +0.092. That splits what two elements cause together equally between them, and would add up to the first part if second order were exact.", "Orbital moments are means over a site's atoms, projected on orthogonalised (Löwdin) atomic orbitals, in second variation, and positive where parallel to the atom's spin.", "The elements' parts nearly cancel, so second variation may be far off a self-consistent result.", "The dipolar part is summed over the spin density of the run without spin–orbit coupling. It leaves out each atom's field on itself, taking an atom to be all the points that lie nearest to it.", "In its projected form, r²SCAN sees the spin density only along the direction that is being tested, so a tilt of the spins away from that direction has no exchange field.", "The finest k-mesh has 1,568 points, with a smearing of 0.05 eV. The directions are compared by their free energies at that smearing. The PAW data and the cutoff, of 528 eV, are the defaults of the DFT code."]}, "run_times": {"this_property": ["r²SCAN single point (4 atoms, 196 k-points, spin-polarised): 6 s on 4 vCPUs (Intel Xeon).", "NumPy and SciPy, dipolar sum over the spin density: 2 s on 4 vCPUs (Intel Xeon).", "r²SCAN single point with force-theorem magnetic anisotropy, continued from the converged state (4 atoms, 196 k-points, 1,568-point k-mesh for the non-self-consistent bands, spin-polarised): 32 s on 4 vCPUs (Intel Xeon).", "Together these used 2.7 vCPU-minutes."]}}